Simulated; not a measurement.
{"formula": "CuGa12Al6", "space_group": "R-3", "property": "Bader charges", "method": {"name": "r²SCAN, with Bader's analysis of the density", "program": "our DFT code", "known_error": "In our tests on over 100 crystals, our DFT code's and VASP's mean charges of an element differed by 0.01 e in the median, and by about 0.3 e at most, in perchlorates, where our DFT code's match a calculation with all the electrons."}, "notes": ["Sites are numbered by element in the order of the structure's list, and are given only where an element's atoms differ by 0.05 e or more.", "A Bader charge is not an oxidation state: in a salt it's usually smaller, and in an alloy it also counts how the atoms share the space.", "Our own script averages the atoms' charges, and gives any maximum of the density on a bond between two like atoms of a non-metal or metalloid to those atoms.", "Electrons between the atoms, as in an electride, count as an atom's unless the density has a maximum there."], "caution": "The crystal's structure or ground state is in some doubt; see the notes after the results.", "values": {"mean_charges_e": {"Cu": -0.24, "Ga": -0.47, "Al": 0.98}, "charges_of_unlike_sites_e": {"Ga1": -0.56, "Ga2": -0.38}, "mean_basin_volumes_Å3": {"Cu": 14.1, "Ga": 21.1, "Al": 12.7}}, "structure": {"cell": {"a": 9.828, "c": 12.327}, "sites": [["Cu", "3a", 0, 0, 0], ["Ga", "18f", 0.1319, 0.1751, 0.833], ["Ga", "18f", 0.0874, 0.836, 0.4298], ["Al", "18f", -0.0074, 0.4541, 0.6846]], "relaxed_in": "r²SCAN", "starting_structure": "a calculated one from the Alexandria database"}, "ground_state": {"method": "r²SCAN", "program": "our DFT code", "energy_above_hull_meV_per_atom": 145, "magnetic_order": "none"}, "notes_on_the_results": {"notes": ["The remaining notes are on the crystal's structure and ground state.", "The crystal's relaxation moved far from the starting structure."]}, "run_times": {"this_property": ["Our DFT code, r²SCAN single point with Bader charges (19 atoms, 250 k-points): 24 s on 16 vCPUs (Intel Xeon)."]}}